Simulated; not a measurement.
{"formula": "CsCdRhF6", "space_group": "Imma", "property": "electric field gradients and quadrupole couplings", "method": {"name": "r²SCAN", "program": "dft", "known_error": "In our tests on 74 crystals, 83 quadrupole couplings of various elements lay typically 10% from the measured ones, and within 25% four times in five, though small ones can be far off."}, "notes": ["The gradients are for atoms at rest. Vzz is the tensor's principal value of largest size. A coupling is the size of eQVzz/h, for the isotope's tabulated quadrupole moment Q (Stone, IAEA, INDC(NDS)-0833, 2021). A site's number counts its element's sites in the structure's order.", "The remaining notes are on the crystal's structure and ground state.", "In our tests on compounds of Rh, Ir, Pd, Pt or Au with oxygen or a halogen, the gap in r²SCAN was typically 30 to 50% narrower than HSE06's, which may itself be too wide."], "caution": "Some of these results are doubtful; see the notes after them.", "structure": {"cell": {"a": 7.562, "b": 7.743, "c": 10.823}, "sites": [["Cs", "4e", 0, 0.25, 0.6179], ["Cd", "4a", 0, 0, 0], ["Rh", "4c", 0.25, 0.25, 0.25], ["F", "4e", 0, 0.25, 0.3066], ["F", "4e", 0, 0.25, 0.9075], ["F", "16j", 0.2248, 0.0664, 0.1248]], "relaxed_in": "r²SCAN", "starting_structure": "a calculated one from the Alexandria database"}, "values": {"sites": {"Cs": {"Vzz_1e21_V_per_m2": 0.62, "asymmetry": 0.53, "Vzz_axis": "along a", "isotope": "133Cs", "quadrupole_coupling_size_MHz": 0.051, "highest_NQR_line_MHz": 0.011}, "Cd": {"Vzz_1e21_V_per_m2": -6.18, "asymmetry": 0.99}, "Rh": {"Vzz_1e21_V_per_m2": 7.03, "asymmetry": 0.16}, "F1": {"Vzz_1e21_V_per_m2": 18.1, "asymmetry": 0.51}, "F2": {"Vzz_1e21_V_per_m2": 6.32, "asymmetry": 0.72}, "F3": {"Vzz_1e21_V_per_m2": 14.6, "asymmetry": 0.31}}}, "ground_state": {"method": "r²SCAN", "program": "dft", "energy_above_hull_meV_per_atom": 1, "magnetic_order": "none"}, "notes_on_the_results": {"notes": ["Where the asymmetry is near 1, Vzz's sign and axis say little."]}, "run_times": {"this_property": ["r²SCAN single point with electric field gradients (18 atoms, 5×5×5 k-mesh): 37 s on 4 vCPUs (Intel Xeon)."]}}